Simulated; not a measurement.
{"formula": "InI2", "space_group": "Pnna", "property": "point defect", "of": {"defect": "In vacancy", "site_is_one_of": [["In", "4c", 0.25, 0, 0.1769], ["In", "4d", 0.6558, 0.25, 0.25]]}, "method": {"name": "r²SCAN+rVV10 supercell at one k-point, searched from several starting structures in PBEsol, corrected for its size, and set against HSE06's band edges", "program": "VASP 6.6.1, with our DFT code for the band edges and the permittivity, and pydefect 0.10.1 for the correction"}, "notes": ["Charges from +3 to −1 were calculated, in a supercell of 48 atoms whose images lie 13.7 Å apart. There, at one mean-value k-point, away from Γ, VASP relaxed 19 defect structures with PBEsol, and then, with r²SCAN+rVV10, the best at each charge that the defect held. A relaxation stops, often at its first step in the second functional, once it is predicted to gain under 4 meV more in the first or 8 meV in the second, and that gain is counted. One that runs out of steps may have up to 50 meV left. The size correction (after Kumagai and Oba) uses a static permittivity of 12.8 to 15.7 by axis.", "The remaining notes are on the crystal's structure and ground state.", "The gap of a halide in r²SCAN+rVV10 is typically 25 to 35% too narrow, by our tests."], "caution": "Some of these results are doubtful; see the notes after them.", "values": {"stable_charges": null, "transition_levels": null, "formation_energy_with_fermi_level_at_valence_band_top_eV": null, "formation_energy_with_fermi_level_in_mid_gap_eV": null}, "structure": {"cell": {"a": 8.396, "b": 10.852, "c": 11.119}, "sites": [["In", "4c", 0.25, 0, 0.1769], ["In", "4d", 0.6558, 0.25, 0.25], ["I", "8e", 0.01, 0.5484, 0.8184], ["I", "8e", 0.1549, 0.6969, 0.4585]], "relaxed_in": "r²SCAN+rVV10", "starting_structure": "a measured one from the Crystallography Open Database"}, "ground_state": {"method": "r²SCAN+rVV10", "program": "our DFT code", "energy_above_hull_meV_per_atom": 5, "magnetic_order": "none"}, "notes_on_the_results": {"notes": ["The band edges are HSE06's, by our DFT code, 2.2 eV apart. Aligned by the mean electrostatic potential, HSE06's valence-band top lies 0.23 eV below r²SCAN+rVV10's, and its conduction-band bottom 0.21 eV above r²SCAN+rVV10's, whose gap is 1.77 eV with the supercell's settings. These values leave out spin–orbit coupling, which narrows the ground state's gap by 0.04 eV. Unless it is said below, a deep level stays put while those edges move, so its depth changes by that edge's shift.", "The defect's levels aren't settled, since at a charge of +3, +2, +1 and 0 the whole cell rearranged. Started from the same rearrangement, the perfect supercell gains nothing that matters in PBEsol, so the rearrangement is the defect's own, and reaches too far for this cell.", "The study goes on without counting those runs of the defect, so none of the numbers below is settled. That leaves no calculated state at a charge of +3 and +2, though one there may be stable. It may lie far lower, so any formation energy below may be far too high, and any charge beyond those that were calculated is a guess. As the Fermi level rises through the gap, the defect's charge goes from 0 to −1. (0/−1) lies 0.66 eV above the valence-band top and 1.55 eV below the conduction-band bottom: its hole traps itself on a single In (one with 8 I neighbours). That comes from the closed shell's own orbital, counted from the band edge, which avoids the self-interaction that spreads such a carrier. This level moves with that edge, so HSE06's shift is no part of its depth. In our tests a carrier that spreads this far over its neighbours came out 0.2 to 0.3 eV too deep in a cell of the usual size.", "At a charge of −1, one In atom nearby moves 4.5 Å, into the empty site (so that the vacancy is then on that atom's site), and then has 4 I at 2.72 to 2.76 Å. At a charge of 0 the defect has the trapped hole. 45% of its orbital is on one In, with 39% in all on four I nearby. The In's 8 bonds to I, of 3.51 to 3.70 Å, change by between −0.48 and +0.53 Å. The In moves 0.63 Å relative to those neighbours.", "Formation energy, not settled: 0.40 eV with the Fermi level in mid-gap (0.84 eV at the valence-band top and −0.71 eV at the conduction-band bottom), with a chemical potential, counted from the element at 0 K, of −0.37 eV for In, in equilibrium with solid In₂I₃ (structure by analogy) and solid InI₃ (structure by analogy). By these energies the crystal can't form from I₂ at 1000 K and 1 bar (−1.06 eV for I), so, of the growths that its competing phases allow, the one that needs the least of that gas is taken, whether or not it is the best. Where the energy is below zero, the defect would form until it had moved the Fermi level. These energies put the crystal 5 meV per atom above its competing phases of other formulas, which is within the functional's error, so it is taken as level with them, which narrows the chemical potentials' range or fixes them.", "At a charge of 0 the defect can capture an electron from the conduction-band bottom, which frees 1.55 eV. Its luminescence isn't settled, since its levels aren't, so these numbers are only for information. The atoms then move, by 13.1 amu^½ Å in mass-weighted distance, and give 0.77 eV to phonons, so the emission peaks at 0.78 eV. Of that relaxation, 0.14 eV is the correction for the cell's size, mostly for the ions' polarisation beyond it. The motion and its forces are only those within the cell. By the forces that set off that motion, the phonons' mean energy is 11 meV, and so the Huang–Rhys factor is 71. That makes the band 0.22 eV wide at half its height in the cold, and 0.47 eV at 300 K. The two states' parabolas cross 0.20 eV up, which is the classical barrier to capture without light. Any error in HSE06's gap passes into these energies.", "At a charge of +3, +2, +1 and −1 at least one starting structure didn't settle, or rearranged the whole cell, and is left out. It didn't settle on every site, so a lower one may have been missed.", "These further numbers aren't settled. States at a charge of +3, +2, +1 and 0 aren't counted, since the whole cell rearranged. If they are counted, then by r²SCAN+rVV10's own states, at +3, +2, +1, 0 and −1, without the trapped one, (+3/+1) lies 0.03 eV above the valence-band top, (+1/−1) lies 0.52 eV above the valence-band top, the uncounted state at a charge of +2 misses being stable by 0.34 eV and the uncounted state at a charge of 0 misses being stable by 1.59 eV.", "At a charge of −1 the vacancy has moved from the site that is named to a neighbouring one, which may be of another kind. Only the nearest neighbours are listed, so longer bonds may be left out."], "on_the_method": {"known_error": "This sort of defect wasn't checked systematically, but donors' levels deeper than 0.1 eV were 0.4 eV from measured ones on average, and anion vacancies' 0.6 eV; formation energies were 0.5 eV off for Schottky and Frenkel pairs, nearly all in halides, and a like calculation of neutral oxygen vacancies was 0.8 eV off."}}, "run_times": {"this_property": ["Our DFT code, r²SCAN single point (24 atoms, 12 k-points): 25 s on 4 vCPUs (AMD EPYC).", "Our DFT code, r²SCAN single point (24 atoms, 54 k-points): 20 s on 16 vCPUs (AMD EPYC).", "Our DFT code, r²SCAN single point with band energies, 2 runs (24 atoms): 14 s (36 k-points, bands at 4 k-points) and 31 s (12 k-points, bands at 46 k-points) on 16 vCPUs (AMD EPYC).", "Our DFT code, r²SCAN single point with band energies (24 atoms, 12 k-points, bands at 4 k-points): 29 s on 4 vCPUs (AMD EPYC).", "Our DFT code, HSE06 single point with band energies (24 atoms, 4 k-points, bands at 1 k-point): 5.6 min on 32 vCPUs (Intel Xeon).", "Our DFT code, r²SCAN DFPT Γ-point phonons, permittivity and Born charges with their ground state (24 atoms, 16 k-points, further k-points of its own for the field's response): 3.0 min on 16 vCPUs (AMD EPYC).", "Our DFT code, r²SCAN DFPT Γ-point phonons with their ground state (24 atoms, 72 k-points): 8.6 min on 16 vCPUs (Intel Xeon).", "pydefect, finite-size charge corrections, 33 runs: 2 to 4 s each on 4 vCPUs, summing to 74 s.", "Its runs, timed or not, include those on the perfect crystal, and any on an element, but not those behind its hull of competing phases."]}}